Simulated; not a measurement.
{"formula": "HfCo2Au", "space_group": "P4/mmm", "property": "magnetocrystalline anisotropy and orbital moments", "method": {"name": "r²SCAN with spin–orbit coupling, in the projected form, by second variation, summed by tetrahedra, without the spins' canting", "program": "dft", "known_error": "On 20 ferromagnetic metals in our tests, given their measured structures and orders, it had the measured easy direction for 16 and the anisotropy constant within a factor of two for 10, but another order can reverse its sign. r²SCAN has no unique form for spins that can tilt. On 60 random magnets with small cells, in the DFT code but with smearing, older PAW data and coarser k-meshes, the spin–orbit part in its multicollinear form, which we trust less, differed from the projected form's by a median of 21%, and had the other sign for 6."}, "notes": ["With so heavy an element, second variation can be a third off a self-consistent result.", "The anisotropy is for 0 K, and includes the dipolar energy. We haven't tested the orbital moments against measurements.", "The remaining notes are on the crystal's structure and ground state.", "r²SCAN puts the magnetic metals Cr, Fe and Co too low in energy beside many of their compounds, so one that has been made can seem unstable, most of all where that element is among its competing phases.", "r²SCAN can give a metal moments that are too large, or that the real one lacks, and can choose the wrong order."], "values": {"anisotropy_constant_MJ_per_m3": -1.2, "anisotropy_energy_meV_per_magnetic_atom": -0.21, "easy_plane_at_right_angles_to": "c", "direction_is_clear_of_the_k_point_error": true, "spin_magnetisation_T": 0.19, "orbital_moments_μB": {"spins along c": {"Hf": -0.031, "Co": 0.035, "Au": -0.007}, "spins along [110]": {"Hf": -0.018, "Co": 0.031, "Au": -0.011}}}, "structure": {"cell": {"a": 3.963, "c": 3.606}, "sites": [["Hf", "1a", 0, 0, 0], ["Co", "2e", 0, 0.5, 0.5], ["Au", "1c", 0.5, 0.5, 0]], "relaxed_in": "r²SCAN", "starting_structure": "a calculated one from the Alexandria database"}, "ground_state": {"method": "r²SCAN", "program": "dft", "energy_above_hull_meV_per_atom": 154, "magnetic_order": "ferromagnetic"}, "notes_on_the_results": {"notes": ["Spin–orbit coupling is added to the collinear state by second variation. In r²SCAN the spin moments within atomic spheres are Hf −0.24, Co 0.83, Au −0.03 μB.", "The spins lie in the plane at right angles to c. Along c they cost 0.213 meV per magnetic atom more, so K = −1.20 MJ/m³, to within about 0.20 from the k-points and how they are summed.", "In meV per magnetic atom, the energy along [110] less that along c is made of −0.212 from spin–orbit coupling in second variation with smearing, +0.003 from removing the smearing and −0.004 from the dipolar fields between the atoms (without a sample's shape). Half the change in each element's spin–orbit energy is Hf +0.164, Co −0.037, Au −0.287. That splits what two elements cause together equally between them, and would add up to the first part if second order were exact.", "Orbital moments are means over a site's atoms, projected on orthogonalised (Löwdin) atomic orbitals, in second variation, and positive where parallel to the atom's spin.", "The anisotropy field 2|K|/M would be 15.7 T, but no field, magnetic hardness or energy product is given as a value where μ₀M is under 0.2 T.", "The dipolar part is summed over the spin density of the run without spin–orbit coupling. It leaves out each atom's field on itself, taking an atom to be all the points that lie nearest to it. With touching spheres as the atoms, it would be −0.003 meV per magnetic atom, in place of −0.004.", "In its projected form, r²SCAN sees the spin density only along the direction that is being tested, so a tilt of the spins away from that direction has no exchange field. Symmetry lets the spins cant when they lie along some of these directions. The projected form leaves out the energy of that canting, which can exceed the whole anisotropy, and reverse its sign.", "The finest k-mesh has 18,522 points. The directions' energies are summed on it by tetrahedra, which have no smearing but converge more slowly with the k-mesh. The density, the spin and orbital moments and the elements' shares have a Gaussian smearing of 0.1 eV. The PAW data and the cutoff, of 561 eV, are the defaults of the DFT code."]}, "run_times": {"this_property": ["r²SCAN single point (4 atoms, 686 k-points, spin-polarised): 16 s on 4 vCPUs (Intel Xeon).", "NumPy and SciPy, dipolar sum over the spin density: 2 s on 4 vCPUs (Intel Xeon).", "r²SCAN single point with force-theorem magnetic anisotropy, continued from the converged state, 2 runs (4 atoms, 686 k-points, spin-polarised): 85 s (5,488-point k-mesh for the non-self-consistent bands) and 2.9 min (18,522-point k-mesh for the non-self-consistent bands) on 4 vCPUs (Intel Xeon).", "Together these used 18 vCPU-minutes."]}}